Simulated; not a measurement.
{"formula": "Zr2Rh3Si", "space_group": "R-3m", "property": "electric field gradients and quadrupole couplings", "method": {"name": "r²SCAN", "program": "dft", "known_error": "In our tests on 74 crystals, 83 quadrupole couplings of various elements lay typically 10% from the measured ones, and within 25% four times in five, though small ones can be far off."}, "notes": ["The gradients are for atoms at rest. Vzz is the tensor's principal value of largest size. A coupling is the size of eQVzz/h, for the isotope's tabulated quadrupole moment Q (Stone, IAEA, INDC(NDS)-0833, 2021)."], "caution": "Some of these results are doubtful; see the notes after them.", "values": {"sites": {"Zr": {"Vzz_1e21_V_per_m2": 5.17, "asymmetry": 0.0, "Vzz_axis": "along c (towards a neighbouring Zr)", "isotope": "91Zr", "quadrupole_coupling_size_MHz": 22.0, "highest_NQR_line_MHz": 6.6}, "Rh": {"Vzz_1e21_V_per_m2": -4.77, "asymmetry": 0.29}, "Si": {"Vzz_1e21_V_per_m2": -2.38, "asymmetry": 0.0}}}, "structure": {"cell": {"a": 5.322, "c": 11.651}, "sites": [["Zr", "6c", 0, 0, 0.3732], ["Rh", "9d", 0.5, 0, 0.5], ["Si", "3a", 0, 0, 0]], "relaxed_in": "r²SCAN", "starting_structure": "a calculated one from the Alexandria database"}, "ground_state": {"method": "r²SCAN", "program": "dft", "energy_above_hull_meV_per_atom": 80, "magnetic_order": "none"}, "notes_on_the_results": {"notes": ["At Rh and Si, a coarser mesh of k-points may change the gradient by up to a quarter, or by 0.04 × 10²¹ V/m² where it is small."]}, "run_times": {"this_property": ["r²SCAN single point with electric field gradients (6 atoms, 17×17×17 k-mesh): 11 s on 16 vCPUs (AMD EPYC).", "r²SCAN single point with electric field gradients (6 atoms, 13×13×13 k-mesh): 21 s on 4 vCPUs (AMD EPYC).", "Together these used 4.3 vCPU-minutes."]}}